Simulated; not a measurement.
{"formula": "VAl3", "space_group": "I4/mmm", "property": "relaxed structure and ground state", "method": {"name": "RPBE", "program": "dft", "in_general": "The crystal is relaxed with density functional theory in a plane-wave PAW code, using RPBE, a GGA functional, with spin. DFT starts from a learned potential's guess (PET-MAD or PET-OMat) where that lies near the starting structure, and from the starting structure too where the guess goes far. A few collinear magnetic orders are tried wherever a moment survives, and the relaxation keeps the starting symmetry unless such an order lowers it. All this is at 0 K, for perfectly ordered crystals, without zero-point energy, spin–orbit coupling, a Hubbard U or long-range dispersion forces."}, "structure": {"cell": {"a": 3.796, "c": 8.365}, "sites": [["V", "2a", 0, 0, 0], ["Al", "2b", 0, 0, 0.5], ["Al", "4d", 0, 0.5, 0.25]], "relaxed_in": "RPBE", "starting_structure": "a calculated one from the Materials Project", "before_relaxation": {"space_group": "I4/mmm", "cell": {"a": 3.741, "c": 8.238}, "sites": [["V", "2a", 0, 0, 0], ["Al", "2b", 0, 0, 0.5], ["Al", "4d", 0, 0.5, 0.25]]}}, "values": {"volume_Å3_per_atom": 15.06, "density_g_per_cm3": 3.63, "formation_energy_eV_per_atom": -0.283, "band_gap_eV": 0.0, "magnetic_order": "none"}, "notes_on_the_results": {"notes": ["Relaxed VAl₃: space group I4/mmm, 4 atoms in the primitive cell, 15.06 Å³ per atom, 3.63 g/cm³", "Neighbours: V has 12 Al (4 at 2.68 and 8 at 2.82 Å) [cuboctahedron]. Al1 has 4 V at 2.68 Å and 8 Al at 2.82 Å [cuboctahedron]. Al2 has 8 Al (4 at 2.68 and 4 at 2.82 Å) and 4 V at 2.82 Å [cuboctahedron]. The shortest V–V distance is 3.80 Å.", "Formation energy: −0.283 eV per atom, from bcc V (space group Im-3m) and fcc Al (space group Fm-3m).", "Magnetism: no moments. No lower state came from starting with parallel or opposed spins.", "Band gap (RPBE): none, as the valence and conduction bands overlap, by at least 0.14 eV. The density of states at the Fermi level, averaged over about 0.1 eV, is 0.22 per eV per atom."]}, "run_times": {"this_calculation": ["RPBE single point, 8 runs: from 3 s (4 atoms, 147 k-points, spin-polarised) to 5 s (8 atoms, 300 k-points, spin-polarised, light settings) on 4 vCPUs (AMD EPYC), summing to 28 s.", "RPBE relaxation (4 atoms, 600 k-points, 5 steps): 4 s on 4 vCPUs (AMD EPYC).", "RPBE relaxation (4 atoms, 3,888 k-points, 4 steps): 5 s on 16 vCPUs (Intel Xeon).", "RPBE single point with band energies, 4 runs (4 atoms, 864 k-points): from 3 s (bands at 17 k-points) to 6 s (bands at 992 k-points) on 4 vCPUs (AMD EPYC), summing to 16 s.", "Together these used 4.5 vCPU-minutes."]}}